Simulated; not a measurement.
{"formula": "Bi3AsS6", "space_group": "Cmc2_1", "property": "band gap", "method": {"name": "HSE06, without phonons or spin–orbit coupling, but for the values that name the coupling", "program": "dft", "known_error": "In our tests on 56 compounds of Tl, Pb or Bi, HSE06 without spin–orbit coupling missed the measured gap by 0.5 eV on average, and was usually too wide."}, "notes": ["HSE06's band edges were sought on its k-mesh, at points where the ground state's bands lie at or near their edges, and where its own levels pointed to a narrower gap. So a place that symmetry doesn't fix is usually taken from those bands, and is only rough.", "The change that spin–orbit coupling makes to the gap is from HSE06 made self-consistent with it.", "In our tests on 16 gaps under 4 eV, HSE06 with the coupling was 0.2 eV narrower than measured on average, and it can be 1 eV narrower in an ionic crystal.", "Coordinates of k are in the reciprocal axes of the conventional cell."], "values": {"band_gap_eV": 1.95, "gap_type": "indirect", "valence_top_at": "near k = (0.5, 0.5, 0.17)", "conduction_bottom_at": "near k = (0.7, 0, 0.42)", "least_direct_gap_eV": 2.08, "least_direct_gap_at": "near k = (0, 0.58, 0.28)", "band_gap_with_spin_orbit_eV": 1.39, "least_direct_gap_with_spin_orbit_eV": 1.44}, "structure": {"cell": {"a": 10.864, "b": 13.618, "c": 6.904}, "sites": [["Bi", "4a", 0, 0.1069, 0], ["Bi", "8b", 0.192, 0.3888, 0.025], ["As", "4a", 0, 0.3324, 0.5966], ["S", "4a", 0, 0.2688, 0.2079], ["S", "4a", 0, 0.4721, 0.8176], ["S", "8b", 0.1556, 0.2451, 0.7356], ["S", "8b", 0.169, 0.0266, 0.2393]], "relaxed_in": "r²SCAN+rVV10", "starting_structure": "a calculated one from the Alexandria database"}, "ground_state": {"method": "r²SCAN+rVV10", "program": "dft", "energy_above_hull_meV_per_atom": 89, "band_gap_eV": 1.58, "band_gap_with_spin_orbit_eV": 1.1, "magnetic_order": "none"}, "run_times": {"this_property": ["HSE06 single point with band energies (20 atoms, 36 k-points, bands at 8 k-points): 60 s on 32 vCPUs (AMD EPYC).", "HSE06 single point with band energies (20 atoms, 8 k-points, bands at 4 k-points): 56 s on 16 vCPUs (AMD EPYC).", "HSE06+SOC single point with band energies (20 atoms, 8 k-points, bands at 4 k-points): 4.1 min on 32 vCPUs (AMD EPYC).", "Together these used 3.0 vCPU-hours."]}}